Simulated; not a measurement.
{"formula": "PBr5", "space_group": "Pbcm", "property": "effective masses", "method": {"name": "r²SCAN+rVV10 without spin–orbit coupling or phonons, as the bare bands' conductivity masses, averaged over each edge's carriers at 300 K", "program": "The DFT code and BoltzTraP2 26.3.1", "known_error": "We have no test on bands as narrow as its holes', whose masses depend strongly on the functional, and whose real carriers often hop as small polarons, while in our tests the electrons' masses of 12 semiconductors were 8% off HSE06's."}, "notes": ["The layers lie in the ac plane.", "A carrier's mass is the harmonic mean over directions.", "The distance to the next band is the least at one k-point, among the states within 0.1 eV of the edge.", "Coordinates of k are in the reciprocal axes of the conventional cell.", "The remaining notes are on the crystal's structure and ground state.", "The gap of a halide in r²SCAN+rVV10 is typically 25 to 35% too narrow, by our tests."], "caution": "Some of these results are doubtful; see the notes after them.", "structure": {"cell": {"a": 5.62, "b": 17.193, "c": 8.104}, "sites": [["P", "4d", 0.0317, 0.1365, 0.25], ["Br", "4d", 0.1658, 0.7464, 0.25], ["Br", "4d", 0.2154, 0.5398, 0.25], ["Br", "4d", 0.3914, 0.9076, 0.25], ["Br", "8e", 0.2594, 0.1289, 0.0324]], "relaxed_in": "r²SCAN+rVV10", "starting_structure": "a measured one from the Crystallography Open Database"}, "values": {"electron_mass_mₑ": 0.99, "electron_masses_by_direction_mₑ": {"along b": 0.42, "along c": 2.5, "along a": 4.0}, "electron_mass_within_layers_mₑ": 3.1, "electron_density_of_states_mass_mₑ": 1.5, "effective_density_of_conduction_states_at_300_K_per_cm3": 4.7e+19, "conduction_bottom_at": "zone-boundary point k = (0.5, 0, 0)", "distance_to_the_next_conduction_band_eV": 0.0, "hole_mass_mₑ": 3.0, "hole_masses_by_direction_mₑ": {"along c": 2.5, "along b": 3.0, "along a": 3.8}, "hole_mass_within_layers_mₑ": 3.0, "hole_density_of_states_mass_mₑ": 4.6, "effective_density_of_valence_states_at_300_K_per_cm3": 2.5e+20, "valence_top_at": "Γ", "distance_to_the_next_valence_band_eV": 0.0}, "ground_state": {"method": "r²SCAN+rVV10", "program": "dft", "energy_above_hull_meV_per_atom": 0, "magnetic_order": "none"}, "notes_on_the_results": {"notes": ["With spin–orbit coupling the valence top is at a point near k = (0.46, 0, 0.5), so the holes' masses may differ from these.", "The remaining notes are on the crystal's structure and ground state.", "Learned potentials relaxed some other structures of this formula and put them higher, and DFT didn't calculate them, so one may still be lower."]}, "run_times": {"this_property": ["r²SCAN+rVV10 single point with band energies, 6 runs (24 atoms, 12 k-points): from 9 s (bands at 22 k-points) to 61 s (bands at 320 k-points) on 16 vCPUs (AMD EPYC), summing to 3.8 min.", "BoltzTraP2, band interpolation and Boltzmann transport (24 atoms, 14 bands, 576 irreducible k-points): 9 s on 4 vCPUs (Intel Xeon).", "Together these used 62 vCPU-minutes."]}}